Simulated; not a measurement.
{"formula": "CdSb", "space_group": "Pbca", "property": "refractive index and optical absorption", "method": {"name": "r²SCAN+rVV10 by independent particles, moved to HSE06's gap, without excitons, local fields, phonons or spin–orbit coupling", "program": "dft", "known_error": "In our tests on 54 crystals with direct gaps over 1.2 eV, it missed the refractive index measured below the gap by 3% on average, while Abbe numbers were about a quarter too high, and absorption near the edge was often only half the measured."}, "notes": ["Local fields, which are strong in a molecule or a molecular ion, would lower the index most along its bonds, and can halve the birefringence. If p, d or f levels of Sb form a band edge, spin–orbit coupling mixes them, which can shrink the spread between polarisations.", "Coordinates of k are in the reciprocal axes of the conventional cell."], "caution": "The crystal's structure or ground state is in some doubt; see the notes after the results.", "structure": {"cell": {"a": 6.496, "b": 8.281, "c": 8.575}, "sites": [["Cd", "8c", 0.0454, 0.1203, 0.1331], ["Sb", "8c", 0.1395, 0.5741, 0.8965]], "relaxed_in": "r²SCAN+rVV10", "starting_structure": "a measured one from the Crystallography Open Database"}, "values": {"refractive_index_at_long_wavelengths": 4.33, "electronic_permittivity": 18.8, "refractive_index_at_589_nm": 5.76, "refractive_index_at_589_nm_by_polarisation": {"along a": 7.12, "along b": 5.05, "along c": 4.82}, "birefringence_at_long_wavelengths": 0.22, "birefringence_at_589_nm": 2.303, "abbe_number": null, "onset_of_direct_absorption_at_1_per_μm_eV": 0.88, "onset_above_band_gap_eV": 0.35, "onset_of_direct_absorption_at_10_per_μm_eV": 1.37, "direct_absorption_at_589_nm_per_μm": 46, "efficiency_of_an_ideal_solar_cell_0.5_μm_thick_by_direct_absorption_percent": 12.8}, "measured": ["The measured refractive index is 4.7, for light polarised along a, at 3–15 μm, by interference fringes in transmission, on a single crystal (Carlson, thesis, 1967). In this crystal's measurements the axes have been renamed where needed, so that they should be the calculated cell's. The papers may name them otherwise.", "An index that is measured with visible or near-infrared light lies above its long-wavelength limit, and the more so the nearer the light is to the gap.", "Measured: refractive index 4.57 (at 3000 nm, middle principal value, quoted from Zavetova).", "Measured: refractive index 4.78 (at 3000 nm, greatest principal value, quoted from Zavetova).", "Measured: refractive index 4.56 (single crystal, along c, polarised mid-infrared interference fringes).", "Measured: refractive index 4.46 (single crystal, along b, polarised mid-infrared interference fringes).", "Measured: refractive index 4.5 (at 3000 nm, least principal value, quoted from Zavetova)."], "ground_state": {"method": "r²SCAN+rVV10", "program": "dft", "energy_above_hull_meV_per_atom": 0, "magnetic_order": "none"}, "notes_on_the_results": {"notes": ["Every transition is moved up by 0.22 eV, which makes the least direct gap 0.81 eV, as in HSE06. The band gap in HSE06 is 0.53 eV, and without phonons nothing is absorbed between the two.", "The transition across r²SCAN+rVV10's least direct gap, at a point near k = (0.47, 0, 0), is allowed: its Kane energy 2|p|²/m is 2.11 eV, as a mean over polarisations (0.81 along a, 0.00 along b and 5.5 along c). That is summed over the 2 transitions within about 0.03 eV of the lowest. Another strong transition lies only 0.14 eV higher, and isn't counted.", "Some polarisation reaches 1 per μm at 0.83 eV, and at 1.17 eV all of them do, a spread of 0.34 eV. By axis, it is first reached at 1.17 eV along a, 0.91 eV along b and 0.83 eV along c.", "Up to 8 eV, the mean ε₂, smoothed by 0.1 eV, has a peak of 29 at 2.3 eV.", "Light of 589 nm lies above the direct gap, so the index there is the real part of a complex one, which we haven't tested and which can change fast with the wavelength. The mean index doesn't rise from 656 nm to 486, where it is 5.37 and 4.27, so it has no Abbe number.", "Sunlight (AM1.5G) offers 65.7 mA/cm² above the band gap of 0.53 eV, of which a film 500 nm thick on a mirror, with no reflection at its front, absorbs 52.4 by direct transitions. With only the radiative loss of a perfect absorber with that gap, a film's efficiency would be 12.8%.", "The onsets share the error of HSE06's gap. In our tests on 27 semiconductors to which it gave under 1 eV, HSE06 missed the measured gap by 0.2 eV on average.", "The remaining notes are on the crystal's structure and ground state.", "In r²SCAN+rVV10, a gap as narrow as this crystal's is often half the real one, or less."]}, "run_times": {"this_property": ["HSE06 single point with band energies (16 atoms, 54 k-points, bands at 8 k-points): 57 s on 32 vCPUs (AMD EPYC).", "r²SCAN+rVV10 single point with independent-particle optics (16 atoms, 72 k-points, 36-point k-mesh for the optics, 222 bands, k·p interpolation between the k-points): 3.0 min on 4 vCPUs (AMD EPYC).", "r²SCAN+rVV10 single point with independent-particle optics (16 atoms, 72 k-points, 1 k-point for the optics, 26 empty bands): 56 s on 4 vCPUs (AMD EPYC).", "Together these used 46 vCPU-minutes."]}}